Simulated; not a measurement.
{"formula": "Ba3Si2B6O16", "space_group": "P-1", "property": "core-level shift in X-ray photoemission", "of": {"line": "Si 2p", "reference": "silicon, in space group 227"}, "method": {"name": "r²SCAN without spin–orbit coupling, with a core electron taken out of one atom in a supercell of 54 atoms, and the valence electrons relaxed (ΔSCF). Our own script subtracts the reference crystal's result", "program": "VASP 6.6.1, with our DFT code and pydefect 0.10.1 for a charged supercell's images", "known_error": "In our tests on 16 lines of oxides with a gap, 11 shifts were 0.4 to 1.5 eV above the measured ones, by 1.1 on average, and the others, which were Ti's and those of the narrow-gap Bi₂O₂Se, were up to 0.8 below them."}, "notes": ["The hole leaves the supercell charged. The screening part includes a correction of +0.84 eV for its periodic images, with the electrons' permittivity of 2.8 to 2.9 that our DFT code gives in r²SCAN.", "Where Si is bonded to oxygen or fluorine, as here, its line is less sure than usual. In our tests on oxides, a second code's shifts differed from VASP's by 0.3 to 0.5 eV.", "Counted from the valence band's top, as the known error's measurements of such crystals are too, a shift tells as much of that top as of the atom's charge. Counted from the Fermi level, as most spectra are, the line would lie higher by up to that top's real distance from the conduction band. The top is r²SCAN's, whose error differs between kinds of state, so a small shift between two crystals with unlike tops may be the functional's.", "The reference is counted from its valence band's top, so the shift is higher than it would be from its Fermi level, by up to its gap. The reference's hole is corrected for its periodic images, and that is subtracted with it.", "A positive shift is a higher binding energy than the reference's. The initial-state part is from the level's depth in the ground state, and the screening part is positive where the hole is screened less well than in the reference. Satellites, vibrations and surfaces are left out.", "The level's depth is from the crystal's own cell, and the screening part from two runs of the supercell with the same settings, with the hole and without. There the hole's atom is a species of its own, and the others may have softer PAW files.", "The reference was calculated at its measured structure.", "The remaining notes are on the crystal's structure and ground state.", "The gap in r²SCAN is typically 20 to 30% too narrow, by our tests."], "values": {"binding_energy_from_the_valence_band_top_eV": 100.23, "binding_energy_shift_eV": 1.44, "initial_state_part_eV": -0.93, "screening_part_eV": 2.37, "counted_from": "the valence band's top", "reference_counted_from": "the valence band's top"}, "structure": {"cell": {"a": 5.032, "b": 7.572, "c": 8.547, "alpha": 77.17, "beta": 77.73, "gamma": 87.36}, "sites": [["Ba", "1a", 0, 0, 0], ["Ba", "2i", 0.1211, 0.5798, 0.7341], ["Si", "2i", 0.2589, 0.1738, 0.5595], ["B", "2i", 0.3167, 0.7597, 0.296], ["B", "2i", 0.469, 0.3047, 0.9755], ["B", "2i", 0.4787, 0.0916, 0.253], ["O", "2i", 0.0287, 0.7267, 0.3888], ["O", "2i", 0.2003, 0.3242, 0.9943], ["O", "2i", 0.2786, 0.972, 0.6724], ["O", "2i", 0.2847, 0.1783, 0.3665], ["O", "2i", 0.3551, 0.6391, 0.1784], ["O", "2i", 0.3655, 0.9451, 0.2048], ["O", "2i", 0.4041, 0.7715, 0.8954], ["O", "2i", 0.4987, 0.7057, 0.4147]], "relaxed_in": "r²SCAN", "starting_structure": "a measured one from the Crystallography Open Database"}, "ground_state": {"method": "r²SCAN", "program": "our DFT code", "energy_above_hull_meV_per_atom": 0, "magnetic_order": "none"}, "run_times": {"this_property": ["Our DFT code, r²SCAN DFPT permittivity and Born charges with their ground state (27 atoms, 36 k-points, further k-points of its own for the field's response): 19 s on 16 vCPUs (AMD EPYC).", "Our DFT code, r²SCAN DFPT permittivity and Born charges with their ground state (2 atoms, 9×9×9 k-mesh, further k-points of its own for the field's response): 3 s on 4 vCPUs (AMD EPYC).", "pydefect, image-charge correction, 2 runs: 1 to 2 s each on 4 vCPUs.", "Its runs, timed or not, include those on its reference."]}}